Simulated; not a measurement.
{"material": "Hf(0001) on TiB(101) (FeB structure)", "family": "metal films on borides", "design": {"metal": "Hf(0001)", "substrate": "TiB(101)"}, "interface": "Hf(0001) on TiB(101) (FeB structure)", "metal_structure": "hcp", "model": "A clean film on a clean face, at 0 K. It is strained to a common cell with at least six of its atoms to a layer, and never to a smaller one or a multiple of that, even where the two lattices match, so it usually meets the face at many different sites. The work of adhesion is the work to part them, or twice the metal's surface energy if that is less. The contact angle follows from it by the Young–Dupré equation.", "method": "r²SCAN+rVV10 with PAW at 450 eV, in the DFT code. The learned potential PET-MAD searched for the face's reconstruction and the film's placing, and DFT relaxed the lowest that it found, with the ceramic's lower half held and the film's outer layers rigid. There is no dipole correction. Each material's crystal and surface energy, and an insulator's band edges, were calculated once beforehand, and aren't among this design's timed runs.", "check_against_measurements": {"summary": "The work of adhesion was compared with published wetting, mostly read at second hand (Samsonov 1973, Passerone 2006 and 2007, and others). Nearly all is of liquid drops, whose works were divided by 0.78, the median ratio of the liquids' measured tensions to the calculated surface energies. On 18 pairs, changes were 1.21 J/m² off, against 1.36 for predicting none. All 18 were calculated to wet fully, though 13 were measured at over 90°, perhaps on oxidised faces. Each value is then twice the metal's surface energy, whatever the substrate. With one disputed pair, Cu on TiB₂, the method is no better than predicting no change. The height is unchecked. Those pairs are all on TiB₂, ZrB₂ and HfB₂, so the other borides are unchecked, as are films of Sb, Bi and compounds.", "properties": {"work of adhesion": {"bar": "missed, with an error in a change of 1.21 J/m² where at most 0.45 was allowed, and 55% of signs right where 80% were needed", "least_change_taken_as_resolved": "1.3 J/m²"}}}, "caution": "Some of these results are doubtful; see the notes after them.", "work_of_adhesion_J_per_m2": 4.33, "work_to_part_J_per_m2": 4.74, "work_to_part_before_sides_relax_J_per_m2": 6.32, "work_to_part_by_PET_MAD_J_per_m2": 4.53, "given_back_as_sides_relax_J_per_m2": {"film": 1.13, "ceramic": 0.45}, "contact_angle_degrees": 0, "metal_surface_energy_J_per_m2": 2.17, "ceramic_surface_energy_mean_of_both_faces_J_per_m2": 3.3, "first_layer_above_highest_ceramic_atom_angstrom": 1.43, "first_layer_to_nearest_ceramic_atom": {"Hf–Ti": {"least_angstrom": 2.64, "mean_angstrom": 2.94, "film_atoms": 13, "film_atoms_near_the_least": 7, "near_means_within_angstrom": 0.35}, "Hf–B": {"least_angstrom": 2.41, "mean_angstrom": 2.49, "film_atoms": 13, "film_atoms_near_the_least": 13, "near_means_within_angstrom": 0.35}}, "in_the_top_angstrom_of_a_cell_of_the_bare_face": "1 Ti and 3 B", "area_angstrom2": 115.7, "film_principal_strains": [0.0453, -0.0311], "angle_as_laid_between_film_shortest_in_plane_bond_and_face_shortest_repeat_degrees": 10.1, "k_mesh": [3, 2, 1], "crystals": ["TiB is indexed in Pnma, with a = 6.091 Å, b = 3.044 Å, c = 4.550 Å, as DFT relaxed it. It started from the Crystallography Open Database's entry 9008946, which PET-MAD relaxed first."], "structure_relaxed_by_PET_MAD": {"cell_angstrom": [[-7.603, 3.044, 0.0], [-7.603, -12.177, 0.0], [0.0, 0.0, 30.26]], "elements": ["Ti", "Ti", "Ti", "Ti", "Ti", "Ti", "Ti", "Ti", "Ti", "Ti", "Ti", "Ti", "Ti", "Ti", "Ti", "B", "B", "B", "B", "B", "B", "B", "B", "B", "B", "B", "B", "B", "B", "B", "B", "B", "B", "B", "B", "Ti", "Ti", "Ti", "Ti", "Ti", "Ti", "Ti", "Ti", "Ti", "Ti", "Ti", "Ti", "Ti", "Ti", "Ti", "Ti", "Ti", "Ti", "Ti", "Ti", "B", "B", "B", "B", "B", "B", "B", "B", "B", "B", "B", "B", "B", "B", "B", "B", "B", "B", "B", "B", "Ti", "Ti", "Ti", "Ti", "Ti", "Ti", "Ti", "Ti", "Ti", "Ti", "Ti", "Ti", "Ti", "Ti", "Ti", "Ti", "Ti", "Ti", "Ti", "Ti", "B", "B", "B", "B", "B", "B", "B", "B", "B", "B", "B", "B", "B", "B", "B", "B", "B", "B", "B", "B", "Ti", "Ti", "Ti", "Ti", "Ti", "Hf", "Hf", "Hf", "Hf", "Hf", "Hf", "Hf", "Hf", "Hf", "Hf", "Hf", "Hf", "Hf", "Hf", "Hf", "Hf", "Hf", "Hf", "Hf", "Hf", "Hf", "Hf", "Hf", "Hf", "Hf", "Hf", "Hf", "Hf", "Hf", "Hf", "Hf", "Hf", "Hf", "Hf", "Hf", "Hf", "Hf", "Hf", "Hf", "Hf", "Hf", "Hf", "Hf", "Hf", "Hf", "Hf", "Hf", "Hf", "Hf", "Hf", "Hf", "Hf"], "positions_angstrom": [[-10.372, -6.85, 5.5], [-10.372, -3.806, 5.5], [-2.769, -3.806, 5.5], [-10.372, -9.894, 5.5], [-2.769, -0.762, 5.5], [-8.038, -8.373, 5.898], [-8.038, -5.328, 5.898], [-8.038, -2.284, 5.898], [-8.038, -11.417, 5.898], [-8.038, 0.76, 5.898], [-12.524, -8.373, 6.732], [-12.524, -5.328, 6.732], [-4.921, -5.328, 6.732], [-4.921, 0.76, 6.732], [-4.921, -2.284, 6.732], [-6.701, -9.895, 7.024], [-6.701, -6.85, 7.024], [-6.701, -3.806, 7.024], [-6.701, 2.282, 7.024], [-6.701, -0.762, 7.024], [-10.192, -8.373, 7.208], [-10.192, -5.328, 7.208], [-10.192, -2.284, 7.208], [-2.59, 0.76, 7.208], [-2.59, -2.284, 7.208], [-11.029, -6.85, 7.711], [-11.029, -3.806, 7.711], [-3.426, -3.806, 7.711], [-11.029, -9.895, 7.711], [-3.426, -0.762, 7.711], [-14.543, -8.373, 7.935], [-6.94, -8.373, 7.935], [-6.94, -5.328, 7.935], [-6.94, 0.76, 7.935], [-6.94, -2.284, 7.935], [-8.71, -6.85, 8.189], [-8.71, -3.806, 8.189], [-8.71, -0.762, 8.189], [-8.71, -9.895, 8.189], [-1.108, -0.762, 8.189], [-13.153, -6.85, 9.075], [-5.55, -6.85, 9.075], [-5.55, -3.806, 9.075], [-13.153, -9.894, 9.075], [-5.55, -0.761, 9.075], [-10.775, -8.372, 9.488], [-10.775, -5.328, 9.488], [-10.775, -2.284, 9.488], [-3.172, 0.761, 9.488], [-3.172, -2.284, 9.488], [-7.636, -8.372, 10.375], [-7.636, -5.327, 10.375], [-7.636, -2.283, 10.375], [-7.636, -11.416, 10.375], [-7.636, 0.761, 10.375], [-9.404, -6.852, 10.639], [-9.406, -3.806, 10.635], [-9.405, -0.759, 10.64], [-9.401, -9.895, 10.647], [-1.799, -0.759, 10.648], [-12.912, -8.372, 10.854], [-5.31, -8.374, 10.851], [-5.308, -5.329, 10.848], [-5.307, 0.764, 10.852], [-5.307, -2.281, 10.848], [-13.747, -6.851, 11.355], [-6.144, -6.852, 11.351], [-6.142, -3.805, 11.351], [-6.142, 2.286, 11.356], [-6.141, -0.757, 11.353], [-9.654, -8.376, 11.59], [-9.658, -5.332, 11.58], [-9.659, -2.283, 11.58], [-2.049, 0.764, 11.594], [-2.052, -2.279, 11.587], [-11.421, -6.854, 11.833], [-11.423, -3.808, 11.834], [-3.818, -3.804, 11.838], [-11.416, -9.894, 11.843], [-3.814, -0.755, 11.844], [-8.312, -6.864, 12.75], [-8.319, -3.81, 12.732], [-8.319, -0.756, 12.746], [-8.313, -9.899, 12.78], [-0.711, -0.752, 12.771], [-13.516, -8.366, 13.121], [-5.918, -8.385, 13.115], [-5.905, -5.337, 13.104], [-5.896, 0.773, 13.117], [-5.897, -2.278, 13.103], [-10.352, -8.377, 14.065], [-10.383, -5.345, 14.052], [-10.401, -2.291, 14.064], [-2.756, 0.775, 14.089], [-2.78, -2.274, 14.076], [-12.136, -6.851, 14.264], [-4.536, -6.857, 14.274], [-4.528, -3.804, 14.284], [-12.115, -9.881, 14.272], [-4.514, -0.744, 14.292], [-8.051, -8.39, 14.568], [-8.102, -5.343, 14.487], [-8.115, -2.29, 14.492], [-8.055, -11.407, 14.59], [-8.097, 0.763, 14.525], [-8.881, -6.871, 15.043], [-8.902, -3.817, 15.002], [-8.902, -0.775, 15.038], [-8.851, -9.892, 15.13], [-1.276, -0.76, 15.095], [-12.374, -8.353, 15.117], [-12.395, -5.342, 15.12], [-4.826, -5.34, 15.192], [-4.795, 0.799, 15.208], [-4.808, -2.271, 15.189], [-6.517, -9.898, 15.527], [-6.567, -6.858, 15.398], [-6.588, -3.802, 15.34], [-6.551, 2.301, 15.407], [-6.577, -0.755, 15.35], [-13.464, -14.327, 17.626], [-16.234, -14.558, 16.944], [-11.1, -9.803, 16.617], [-13.425, -11.247, 17.653], [-16.229, -11.509, 16.991], [-18.75, -12.957, 16.621], [-5.965, -5.291, 17.596], [-8.682, -5.355, 16.912], [-11.216, -6.854, 16.632], [-16.078, -8.416, 17.105], [-11.105, -12.897, 16.626], [-11.223, -3.854, 16.653], [-8.454, -8.316, 17.08], [-13.662, -12.476, 20.05], [-16.539, -13.366, 19.743], [-10.351, -7.791, 19.546], [-13.246, -8.593, 19.015], [-15.915, -10.106, 19.732], [-18.841, -11.316, 19.552], [-14.451, -15.711, 19.876], [-9.743, -4.563, 19.665], [-12.652, -5.538, 19.367], [-15.549, -6.826, 19.759], [-10.888, -11.078, 19.503], [-19.447, -14.533, 19.717], [-7.455, -6.693, 19.737], [-14.78, -13.78, 22.246], [-17.704, -14.95, 22.246], [-11.27, -9.33, 22.246], [-14.195, -10.501, 22.246], [-17.119, -11.672, 22.246], [-20.043, -12.843, 22.246], [-7.762, -4.881, 22.246], [-10.686, -6.052, 22.246], [-13.61, -7.223, 22.246], [-16.534, -8.394, 22.246], [-11.855, -12.609, 22.246], [-13.025, -3.944, 22.246], [-8.346, -8.159, 22.246], [-13.61, -12.296, 24.76], [-16.534, -13.467, 24.76], [-10.101, -7.847, 24.76], [-13.025, -9.018, 24.76], [-15.949, -10.189, 24.76], [-18.873, -11.36, 24.76], [-14.195, -15.575, 24.76], [-9.516, -4.569, 24.76], [-12.44, -5.74, 24.76], [-15.364, -6.91, 24.76], [-10.686, -11.126, 24.76], [-19.458, -14.638, 24.76], [-7.177, -6.676, 24.76]]}, "structure_relaxed_by_DFT": {"cell_angstrom": [[-7.603, 3.044, 0.0], [-7.603, -12.177, 0.0], [0.0, 0.0, 30.26]], "elements": ["Ti", "Ti", "Ti", "Ti", "Ti", "Ti", "Ti", "Ti", "Ti", "Ti", "Ti", "Ti", "Ti", "Ti", "Ti", "B", "B", "B", "B", "B", "B", "B", "B", "B", "B", "B", "B", "B", "B", "B", "B", "B", "B", "B", "B", "Ti", "Ti", "Ti", "Ti", "Ti", "Ti", "Ti", "Ti", "Ti", "Ti", "Ti", "Ti", "Ti", "Ti", "Ti", "Ti", "Ti", "Ti", "Ti", "Ti", "B", "B", "B", "B", "B", "B", "B", "B", "B", "B", "B", "B", "B", "B", "B", "B", "B", "B", "B", "B", "Ti", "Ti", "Ti", "Ti", "Ti", "Ti", "Ti", "Ti", "Ti", "Ti", "Ti", "Ti", "Ti", "Ti", "Ti", "Ti", "Ti", "Ti", "Ti", "Ti", "B", "B", "B", "B", "B", "B", "B", "B", "B", "B", "B", "B", "B", "B", "B", "B", "B", "B", "B", "B", "Ti", "Ti", "Ti", "Ti", "Ti", "Hf", "Hf", "Hf", "Hf", "Hf", "Hf", "Hf", "Hf", "Hf", "Hf", "Hf", "Hf", "Hf", "Hf", "Hf", "Hf", "Hf", "Hf", "Hf", "Hf", "Hf", "Hf", "Hf", "Hf", "Hf", "Hf", "Hf", "Hf", "Hf", "Hf", "Hf", "Hf", "Hf", "Hf", "Hf", "Hf", "Hf", "Hf", "Hf", "Hf", "Hf", "Hf", "Hf", "Hf", "Hf", "Hf", "Hf", "Hf", "Hf", "Hf", "Hf", "Hf"], "positions_angstrom": [[-10.372, -6.85, 5.5], [-10.372, -3.806, 5.5], [-2.769, -3.806, 5.5], [-10.372, -9.894, 5.5], [-2.769, -0.762, 5.5], [-8.038, -8.373, 5.898], [-8.038, -5.328, 5.898], [-8.038, -2.284, 5.898], [-8.038, -11.417, 5.898], [-8.038, 0.76, 5.898], [-12.524, -8.373, 6.732], [-12.524, -5.328, 6.732], [-4.921, -5.328, 6.732], [-4.921, 0.76, 6.732], [-4.921, -2.284, 6.732], [-6.701, -9.895, 7.024], [-6.701, -6.85, 7.024], [-6.701, -3.806, 7.024], [-6.701, 2.282, 7.024], [-6.701, -0.762, 7.024], [-10.192, -8.373, 7.208], [-10.192, -5.328, 7.208], [-10.192, -2.284, 7.208], [-2.59, 0.76, 7.208], [-2.59, -2.284, 7.208], [-11.029, -6.85, 7.711], [-11.029, -3.806, 7.711], [-3.426, -3.806, 7.711], [-11.029, -9.895, 7.711], [-3.426, -0.762, 7.711], [-14.543, -8.373, 7.935], [-6.94, -8.373, 7.935], [-6.94, -5.328, 7.935], [-6.94, 0.76, 7.935], [-6.94, -2.284, 7.935], [-8.71, -6.85, 8.189], [-8.71, -3.806, 8.189], [-8.71, -0.762, 8.189], [-8.71, -9.895, 8.189], [-1.108, -0.762, 8.189], [-13.153, -6.85, 9.075], [-5.55, -6.85, 9.075], [-5.55, -3.806, 9.075], [-13.153, -9.894, 9.075], [-5.55, -0.761, 9.075], [-10.775, -8.372, 9.488], [-10.775, -5.328, 9.488], [-10.775, -2.284, 9.488], [-3.172, 0.761, 9.488], [-3.172, -2.284, 9.488], [-7.636, -8.372, 10.375], [-7.636, -5.327, 10.375], [-7.636, -2.283, 10.375], [-7.636, -11.416, 10.375], [-7.636, 0.761, 10.375], [-9.405, -6.852, 10.639], [-9.408, -3.806, 10.632], [-9.41, -0.759, 10.638], [-9.403, -9.895, 10.648], [-1.802, -0.759, 10.649], [-12.911, -8.372, 10.846], [-5.31, -8.372, 10.845], [-5.308, -5.328, 10.842], [-5.306, 0.762, 10.845], [-5.304, -2.281, 10.844], [-13.75, -6.85, 11.347], [-6.147, -6.852, 11.346], [-6.144, -3.805, 11.348], [-6.146, 2.286, 11.349], [-6.145, -0.758, 11.349], [-9.654, -8.376, 11.588], [-9.658, -5.331, 11.578], [-9.658, -2.283, 11.578], [-2.048, 0.764, 11.594], [-2.053, -2.278, 11.587], [-11.42, -6.853, 11.83], [-11.421, -3.804, 11.834], [-3.815, -3.807, 11.845], [-11.417, -9.894, 11.841], [-3.814, -0.756, 11.848], [-8.296, -6.863, 12.739], [-8.299, -3.81, 12.711], [-8.3, -0.755, 12.723], [-8.297, -9.895, 12.766], [-0.692, -0.75, 12.754], [-13.512, -8.363, 13.111], [-5.918, -8.382, 13.108], [-5.905, -5.327, 13.103], [-5.893, 0.775, 13.11], [-5.893, -2.284, 13.106], [-10.333, -8.378, 14.049], [-10.355, -5.336, 14.022], [-10.375, -2.282, 14.042], [-2.737, 0.775, 14.078], [-2.761, -2.28, 14.065], [-12.11, -6.85, 14.232], [-4.508, -6.85, 14.24], [-4.514, -3.806, 14.288], [-12.101, -9.884, 14.251], [-4.493, -0.752, 14.26], [-8.032, -8.391, 14.558], [-8.073, -5.334, 14.479], [-8.077, -2.289, 14.463], [-8.026, -11.404, 14.564], [-8.071, 0.768, 14.498], [-8.865, -6.859, 15.037], [-8.876, -3.813, 14.98], [-8.867, -0.77, 15.001], [-8.83, -9.888, 15.111], [-1.247, -0.764, 15.064], [-12.346, -8.348, 15.089], [-12.358, -5.339, 15.076], [-4.8, -5.336, 15.18], [-4.768, 0.789, 15.18], [-4.782, -2.287, 15.184], [-6.475, -9.902, 15.538], [-6.547, -6.866, 15.351], [-6.561, -3.807, 15.367], [-6.521, 2.311, 15.399], [-6.554, -0.76, 15.32], [-13.487, -14.315, 17.623], [-16.205, -14.513, 16.882], [-11.124, -9.791, 16.589], [-13.374, -11.31, 17.574], [-16.181, -11.508, 16.945], [-18.741, -12.961, 16.644], [-5.982, -5.593, 17.595], [-8.669, -5.314, 16.897], [-11.197, -6.823, 16.572], [-16.108, -8.411, 17.027], [-11.077, -12.931, 16.588], [-11.152, -3.838, 16.552], [-8.506, -8.304, 17.049], [-14.034, -12.296, 19.935], [-16.865, -13.392, 19.651], [-10.607, -7.714, 19.503], [-13.51, -8.679, 18.99], [-16.244, -10.046, 19.683], [-19.126, -11.168, 19.609], [-14.754, -15.747, 19.66], [-10.088, -4.472, 19.551], [-13.023, -5.577, 19.162], [-15.83, -6.846, 19.7], [-11.129, -10.985, 19.541], [-19.732, -14.351, 19.759], [-7.767, -6.589, 19.694], [-15.088, -13.7, 22.148], [-18.013, -14.871, 22.148], [-11.579, -9.25, 22.148], [-14.504, -10.421, 22.148], [-17.428, -11.592, 22.148], [-20.352, -12.763, 22.148], [-8.07, -4.801, 22.148], [-10.994, -5.972, 22.148], [-13.919, -7.143, 22.148], [-16.843, -8.314, 22.148], [-12.164, -12.529, 22.148], [-13.334, -3.864, 22.148], [-8.655, -8.08, 22.148], [-13.919, -12.217, 24.662], [-16.843, -13.388, 24.662], [-10.41, -7.767, 24.662], [-13.334, -8.938, 24.662], [-16.258, -10.109, 24.662], [-19.182, -11.28, 24.662], [-14.504, -15.495, 24.662], [-9.825, -4.489, 24.662], [-12.749, -5.66, 24.662], [-15.673, -6.831, 24.662], [-10.995, -11.046, 24.662], [-19.767, -14.558, 24.662], [-7.486, -6.597, 24.662]]}, "work_of_adhesion_is_capped": "The calculated work to part is larger than the metal's own work of cohesion, so the work of adhesion is the latter. The work to part is the interface's, and a margin of under about 0.1 J/m² doesn't settle which would break first.", "notes_on_the_results": {"warnings": ["The first layer's atoms have moved sideways against one another by 0.9 Å in rms, so that layer has turned or rearranged under the rest of the film, and the results are for that structure. In PET-MAD this placing takes 4.53 J/m² to part, against a median of 4.53 for all 16.", "Relaxed from where they part, the two sides would give 4.96 J/m². The work to part is less, since a side lies lower when it's relaxed as it was first made."]}, "run_times": ["search of a film's placings with PET-MAD (172 atoms): 328 s on 16 vCPUs (AMD EPYC).", "r²SCAN+rVV10 relaxation of a slab, 6 runs (52 to 172 atoms): 71 to 2,503 s each on 16 vCPUs (AMD EPYC, Intel Xeon)."]}